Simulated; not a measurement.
{"formula": "Ba3Ag3Au", "space_group": "C2/m", "property": "relaxed structure and formation energy", "method": {"name": "r²SCAN", "program": "dft", "known_error": "On alloys and other crystals with few anions or none in our tests, it missed measured formation enthalpies by 0.05 eV per atom and volumes by 1.5% on average. Its competing phases and elements may have used any of our builds. Put on one zero, their energies agreed within 0.13 meV per atom in nine of ten, but about one magnetic run in fifty ended in another state."}, "notes": ["A learned potential took the relaxation's first steps, and DFT finished it. No distortion of lower symmetry was looked for, except any that an order of spins or orbitals brings, so the crystal may be unstable against one.", "The values with spin–orbit coupling rest on a further run, with no atom moved. All the others leave it out.", "The hull is built from a list of measured and predicted phases of these elements, in the same method. Most of those were relaxed by a learned potential and then loosely by DFT, which in a few left the potential's cell as it was.", "In our tests the cohesive energies of 22 transition metals missed by 0.4 eV per atom on average, and a compound carries its elements' errors in proportion.", "The states at the Fermi level are averaged over about 0.1 eV.", "A label such as Ba1 counts that element's sites, in the structure's order.", "The formation energy is relative to bcc Ba, fcc Ag and fcc Au.", "Our list of phases has no other structure of this formula, so none was compared."], "values": {"formation_energy_eV_per_atom": -0.401, "energy_above_hull_meV_per_atom": 26, "cohesive_energy_eV_per_atom": 2.99, "band_gap_eV": 0.0, "states_at_fermi_level_per_eV_per_atom": 0.65, "unenhanced_sommerfeld_coefficient_mJ_per_K2_per_mol_of_atoms": 1.53, "density_g_per_cm3": 6.64, "volume_Å3_per_atom": 33.32, "magnetic_order": "none", "formation_energy_with_spin_orbit_eV_per_atom": -0.398, "band_gap_with_spin_orbit_eV": 0.0, "states_at_fermi_level_with_spin_orbit_per_eV_per_atom": 0.65, "dimensions_of_bonding": 3, "is_polar": false, "nearest_neighbours_Å": {"Ag–Ag": 2.76, "Ag–Au": 2.81, "Ba–Au": 3.38, "Ba–Ag": 3.41}, "neighbours": {"Ba1": "2 Au at 3.38 Å, 6 Ag (1 at 3.41, 2 at 3.45 and 3 at 3.58 Å) and 4 Ba (1 at 4.23, 1 at 4.27 and 2 at 4.38 Å)", "Ba2": "7 Ag at 3.44 to 3.60 Å and 6 Ba at 4.20 to 4.40 Å", "Ba3": "7 Ag at 3.45 to 3.74 Å and 4 Au (2 at 3.47, 1 at 3.61 and 1 at 3.64 Å)", "Ag1": "1 Ag at 2.76 Å, 2 Au at 2.81 Å and 6 Ba at 3.41 to 3.58 Å", "Ag2": "1 Au at 2.88 Å, 1 Ag at 2.96 Å (Au–Ag–Ag 111°) and 7 Ba at 3.45 to 3.74 Å", "Ag3": "2 Ag at 2.96 Å (115° apart) and 7 Ba at 3.44 to 3.60 Å", "Au": "3 Ag (2 at 2.81 and 1 at 2.88 Å) and 6 Ba at 3.38 to 3.64 Å"}, "lowest_mixture_of_other_formulas": [{"formula": "Ba2AgAu", "space_group": "Pmc2_1", "share_of_atoms": 0.571, "formation_energy_eV_per_atom": -0.529, "structure_is_from": "OQMD"}, {"formula": "BaAg2", "space_group": "P6/mmm", "share_of_atoms": 0.429, "formation_energy_eV_per_atom": -0.291, "structure_is_from": "the Materials Project"}], "energy_above_that_mixture_meV_per_atom": 26}, "structure": {"cell": {"a": 12.172, "b": 4.745, "c": 17.22, "beta": 110.26}, "sites": [["Ba", "4i", 0.0265, 0, 0.2665], ["Ba", "4i", 0.1765, 0, 0.5779], ["Ba", "4i", 0.3249, 0, 0.9043], ["Ag", "4i", 0.0577, 0, 0.9438], ["Ag", "4i", 0.3216, 0, 0.2682], ["Ag", "4i", 0.4719, 0, 0.5771], ["Au", "4i", 0.3936, 0, 0.1258]], "relaxed_in": "r²SCAN", "before_relaxation": {"source": "a calculated one from the Alexandria database", "space_group": "C2/m", "cell": {"a": 12.328, "b": 4.758, "c": 17.44, "beta": 110.28}, "sites": [["Ba", "4i", 0.0267, 0, 0.2677], ["Ba", "4i", 0.1764, 0, 0.5773], ["Ba", "4i", 0.325, 0, 0.9045], ["Ag", "4i", 0.0559, 0, 0.9427], ["Ag", "4i", 0.319, 0, 0.2684], ["Ag", "4i", 0.4698, 0, 0.5769], ["Au", "4i", 0.3926, 0, 0.1268]]}}, "notes_on_the_results": {"notes": ["The BaAg₂ in the mixture lies 7 meV per atom below a measured form, which is in space group Imma (COD 2009180).", "The relaxed crystal is itself among the listed phases, one from Alexandria.", "No lower state came from starting with parallel or opposed spins."]}, "run_times": {"relaxation_and_ground_state": ["The learned potential PET-MAD, first guess at the structure, which DFT may not use (14 atoms): 11 s on 4 vCPUs (Intel Xeon).", "r²SCAN single point, 2 runs (14 atoms): 22 s (80 k-points, light settings) and 45 s (25 k-points, spin-polarised) on 4 vCPUs (AMD EPYC).", "r²SCAN single point, 10 runs: from 8 s (14 atoms, 96 k-points, light settings) to 54 s (28 atoms, 40 k-points, spin-polarised, light settings) on 16 vCPUs (AMD EPYC), summing to 4.8 min.", "r²SCAN relaxation (14 atoms, 108 k-points, 4 steps): 21 s on 16 vCPUs (AMD EPYC).", "r²SCAN single point with band energies (14 atoms, 120 k-points, bands at 138 k-points): 33 s on 16 vCPUs (AMD EPYC).", "r²SCAN single point with density of states (14 atoms, 54 k-points, 432-point k-mesh for the density of states): 22 s on 16 vCPUs (AMD EPYC).", "r²SCAN+SOC single point with density of states (14 atoms, 54 k-points, 432-point k-mesh for the density of states): 87 s on 16 vCPUs (AMD EPYC).", "Together these used 2.1 vCPU-hours."]}}